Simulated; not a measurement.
{"formula": "PrSb5O12", "space_group": "R-3m", "property": "electric field gradients and quadrupole couplings", "method": {"name": "r²SCAN", "program": "our DFT code", "known_error": "In our tests on 74 crystals, 83 quadrupole couplings of various elements lay typically 10% from the measured ones, and within 25% four times in five, though small ones can be far off."}, "notes": ["The gradients are for atoms at rest. Vzz is the tensor's principal value of largest size. A coupling is the size of eQVzz/h, for the isotope's tabulated quadrupole moment Q (Stone, IAEA, INDC(NDS)-0833, 2021). A site's number counts its element's sites in the structure's order.", "Spin–orbit coupling is left out, which can move the gradients at and beside Sb. In our tests it moved some heavy elements' by next to nothing, and Bi's in Bi₂Se₃ by over half.", "Any hyperfine field from the 4f moments of Pr is left out.", "The remaining notes are on the crystal's structure and ground state.", "Pr is calculated as trivalent, with its 4f electrons held in the core, so their moment and levels are left out. Its PAW file is pslibrary's, regenerated with an added f projector that was set by agreement with VASP.", "Pr's filled 4f level can really lie above the anions' bands, and narrow the gap greatly.", "The gap in r²SCAN is usually too narrow, unless a real 4f level lies inside it.", "The ground state's values with spin–orbit coupling are our DFT code's without it, plus the changes that VASP finds in r²SCAN, since our DFT code can't add it with our PAW files that hold 4f electrons in the core."], "structure": {"cell": {"a": 7.298, "c": 16.41}, "sites": [["Pr", "3a", 0, 0, 0], ["Sb", "6c", 0, 0, 0.3491], ["Sb", "9d", 0.5, 0, 0.5], ["O", "18h", 0.1245, 0.8755, 0.1331], ["O", "18h", 0.1319, 0.8681, 0.7158]], "relaxed_in": "r²SCAN", "starting_structure": "a guess, made by putting other elements into another crystal's structure, and relaxing or resizing it with learned potentials"}, "values": {"sites": {"Pr": {"Vzz_1e21_V_per_m2": null}, "Sb1": {"Vzz_1e21_V_per_m2": -38.5, "asymmetry": 0.0, "Vzz_axis": "along c", "isotope": "121Sb", "quadrupole_coupling_size_MHz": 506, "highest_NQR_line_MHz": 152}, "Sb2": {"Vzz_1e21_V_per_m2": -4.29, "asymmetry": 0.25, "Vzz_axis": "at 44° to its shortest bond (to O)", "isotope": "121Sb", "quadrupole_coupling_size_MHz": 56.3, "highest_NQR_line_MHz": 16.7}, "O1": {"Vzz_1e21_V_per_m2": 10.8, "asymmetry": 0.46, "isotope": "17O", "quadrupole_coupling_size_MHz": 6.7, "highest_NQR_line_MHz": 1.94}, "O2": {"Vzz_1e21_V_per_m2": 10.5, "asymmetry": 0.63, "isotope": "17O", "quadrupole_coupling_size_MHz": 6.47, "highest_NQR_line_MHz": 1.82}}}, "ground_state": {"method": "r²SCAN", "program": "our DFT code", "energy_above_hull_meV_per_atom": 0, "magnetic_order_without_4f_moments": "none"}, "notes_on_the_results": {"notes": ["In 10²¹ V/m², Vzz comes out as −0.39 (asymmetry 0.00) at Pr. That isn't given as a value, since the 4f electrons are frozen as a round shell, which leaves out their own gradient.", "By Löwdin's projections, Sb1's p orbital along the axis of Vzz holds 0.84 electrons, and the two across it 0.48 each on average; Sb2's p orbital along the axis of Vzz holds 0.60 electrons, and the two across it 0.59 each on average. These counts move charge from anions to cations, so they compare only between sites with like neighbours, and to about 0.03 electron. In our tests such counts followed large changes of a gradient, but not always those of about 10%."]}, "run_times": {"this_property": ["Our DFT code, r²SCAN single point with electric field gradients (18 atoms, 175 k-points): 11 s on 4 vCPUs (Intel Xeon).", "Our DFT code, r²SCAN single point (18 atoms, 175 k-points): 16 s on 4 vCPUs (Intel Xeon).", "Together these used 1.8 vCPU-minutes."]}}